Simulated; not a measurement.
{"formula": "Ba3TeO6", "space_group": "R-3", "property": "effective masses", "method": {"name": "r²SCAN without spin–orbit coupling or phonons, as the bare bands' conductivity masses, averaged over each edge's carriers at 300 K", "program": "The DFT code and BoltzTraP2 26.3.1", "known_error": "In our tests against HSE06 with spin–orbit coupling, r²SCAN's mean masses were 8% off for the electrons of 12 semiconductors and 13% off for the holes of nine, which were mostly too light."}, "notes": ["A carrier's mass is the harmonic mean over directions.", "The distance to the next band is the least at one k-point, among the states within 0.1 eV of the edge.", "Coordinates of k are in the reciprocal axes of the conventional cell.", "The remaining notes are on the crystal's structure and ground state.", "The gap in r²SCAN is typically 20 to 30% too narrow, by our tests."], "caution": "The crystal's structure or ground state is in some doubt; see the notes after the results.", "structure": {"cell": {"a": 6.321, "c": 14.812}, "sites": [["Ba", "3a", 0, 0, 0], ["Ba", "6c", 0, 0, 0.2564], ["Te", "3b", 0, 0, 0.5], ["O", "18f", 0.0573, 0.454, 0.2425]], "relaxed_in": "r²SCAN", "starting_structure": "a calculated one, made by putting other elements into a structure from the Materials Project or the Crystallography Open Database and relaxing it with the learned potential PET-OMat"}, "values": {"electron_mass_mₑ": 0.55, "electron_masses_by_direction_mₑ": {"in the ab plane": 0.53, "along c": 0.59}, "electron_density_of_states_mass_mₑ": 0.57, "effective_density_of_conduction_states_at_300_K_per_cm3": 1.1e+19, "conduction_bottom_at": "Γ", "distance_to_the_next_conduction_band_eV": 1.22, "hole_mass_mₑ": 3.0, "hole_masses_by_direction_mₑ": {"in the ab plane": 2.9, "along c": 3.0}, "hole_density_of_states_mass_mₑ": 6.4, "effective_density_of_valence_states_at_300_K_per_cm3": 4.1e+20, "valence_top_at": "zone-boundary point k = (0.5, 0, 0.5)", "distance_to_the_next_valence_band_eV": 0.09}, "ground_state": {"method": "r²SCAN", "program": "dft", "energy_above_hull_meV_per_atom": 17, "magnetic_order": "none"}, "notes_on_the_results": {"notes": ["The remaining notes are on the crystal's structure and ground state.", "The crystal lies 17 meV per atom above another structure of this formula, one built by analogy with a form of Sr₃TeO₆, in space group P-1."]}, "run_times": {"this_property": ["r²SCAN single point with band energies (10 atoms, 4×4×4 k-mesh, bands at 60 k-points): 12 s on 4 vCPUs (AMD EPYC).", "r²SCAN single point with band energies, 4 runs (10 atoms, 4×4×4 k-mesh): from 6 s to 10 s (both of those: bands at 320 k-points) on 16 vCPUs (AMD EPYC), summing to 34 s.", "BoltzTraP2, band interpolation and Boltzmann transport (10 atoms, 4 bands, 574 irreducible k-points): 6 s on 4 vCPUs (Intel Xeon).", "Together these used 10 vCPU-minutes."]}}